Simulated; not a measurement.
{"formula": "Ca2AsPO7", "space_group": "Cm", "property": "Seebeck coefficient against doping and temperature", "of": {"carriers": "holes"}, "method": {"name": "Boltzmann equation at a constant relaxation time, on HSE06's bands with spin–orbit coupling, as our own script fitted them to its levels and r²SCAN's", "program": "The DFT code and BoltzTraP2 26.3.1", "known_error": "In our only tests with gaps over 1 eV in r²SCAN, on three oxides and TiCoSb, whose gaps reach 2.2 eV, it fell short of all 14 measured coefficients, typically by a third."}, "notes": ["BoltzTraP2 interpolated the bands from 175 k-points that symmetry leaves distinct, and misses further points near the edges by about 1 meV.", "Each mass is that of one parabolic band with as many holes and the same conductivity or Seebeck coefficient.", "The values without an axis are for grains of all orientations side by side. In so low a symmetry the axes are the conductivity's principal ones, which are found anew at each doping and temperature.", "While one sign of carrier conducts, the coefficient depends on how the relaxation time changes with energy, and not on its length. The second set of values has scattering in proportion to the density of states, which in doped crystals missed measurements by more, nearly always falling short, and sometimes had the wrong sign.", "Doping only moves the Fermi level in the static crystal's bands, which is crude at 10²¹ per cm³. Phonon drag and polarons are left out, and whether the crystal can be so doped or so heated isn't calculated.", "The remaining notes are on the crystal's structure and ground state.", "The gap in r²SCAN is typically 20 to 30% too narrow, by our tests."], "caution": "Some of these results are doubtful; see the notes after them.", "structure": {"cell": {"a": 6.946, "b": 9.217, "c": 4.781, "beta": 100.84}, "sites": [["Ca", "4b", 0, 0.1928, 0], ["As", "2a", 0.2847, 0, 0.5874], ["P", "2a", 0.7253, 0, 0.4142], ["O", "2a", 0.148, 0, 0.2635], ["O", "2a", 0.5294, 0, 0.5433], ["O", "2a", 0.8857, 0, 0.6808], ["O", "4b", 0.2276, 0.363, 0.2344], ["O", "4b", 0.2668, 0.1523, 0.7683]], "relaxed_in": "r²SCAN", "starting_structure": "a calculated one from the Open Quantum Materials Database"}, "values": {"net_doping_per_cm3": [1e+18, 1e+19, 1e+20, 1e+21], "seebeck_coefficient_microvolt_per_K": {"300 K": [681, 483, 287, 111], "600 K": [760, 562, 364, 170], "900 K": [806, 607, 409, 214]}, "seebeck_coefficient_with_scattering_by_density_of_states_microvolt_per_K": {"300 K": [618, 420, 225, 49], "600 K": [706, 508, 310, 118], "900 K": [760, 561, 363, 169]}, "seebeck_coefficient_by_axis_microvolt_per_K": {"best conducting": {"300 K": [695, 497, 302, 132], "600 K": [774, 576, 378, 182], "900 K": [804, 605, 407, 207]}, "second": {"300 K": [666, 467, 271, 85], "600 K": [732, 534, 335, 137], "900 K": [772, 574, 375, 177]}, "third": {"300 K": [683, 485, 289, 107], "600 K": [792, 594, 397, 215], "900 K": [891, 693, 496, 310]}}, "conductivity_over_relaxation_time_1e18_per_ohm_m_s": {"300 K": [0.0059, 0.059, 0.57, 4.5], "600 K": [0.0033, 0.033, 0.33, 2.8], "900 K": [0.0022, 0.022, 0.22, 1.9]}, "conductivity_over_relaxation_time_by_axis_1e18_per_ohm_m_s": {"best conducting": {"300 K": [0.008, 0.08, 0.79, 6.7], "600 K": [0.0052, 0.052, 0.51, 4.6], "900 K": [0.0035, 0.035, 0.35, 3.2]}, "second": {"300 K": [0.008, 0.079, 0.76, 5.4], "600 K": [0.0038, 0.038, 0.37, 2.9], "900 K": [0.0021, 0.021, 0.21, 1.8]}, "third": {"300 K": [0.0017, 0.017, 0.17, 1.3], "600 K": [0.0011, 0.01, 0.1, 0.9], "900 K": [0.00092, 0.0092, 0.091, 0.87]}}, "fermi_level_below_the_valence_band_top_eV": {"300 K": [-0.15, -0.09, -0.02, 0.06], "600 K": [-0.36, -0.24, -0.12, 0.01], "900 K": [-0.6, -0.42, -0.24, -0.05]}, "conductivity_mass_in_electron_masses": {"300 K": [4.8, 4.8, 4.9, 6.3], "600 K": [8.4, 8.4, 8.6, 10], "900 K": [13, 13, 13, 15]}, "seebeck_mass_in_electron_masses": {"300 K": [4.3, 4.3, 4.3, 4.1], "600 K": [3.9, 3.9, 3.9, 3.7], "900 K": [3.7, 3.7, 3.7, 3.6]}, "highest_power_factor_over_relaxation_time_1e10_W_per_m_K2_s": {"300 K": 6.5, "600 K": 8.2, "900 K": 8.8}, "doping_at_that_power_factor_per_cm3": {"300 K": 4e+20, "600 K": 8e+20, "900 K": 1e+21}, "seebeck_coefficient_at_that_power_factor_microvolt_per_K": {"300 K": 171, "600 K": 192, "900 K": 214}, "gap_of_these_bands_eV": 6.22}, "ground_state": {"method": "r²SCAN", "program": "dft", "energy_above_hull_meV_per_atom": 25, "magnetic_order": "none"}, "notes_on_the_results": {"notes": ["The bands are r²SCAN's, corrected by a fit to HSE06's own levels at 50 k-points. Near the edges the fit misses a point that is left out of it by about 1 meV, on average.", "The bands have a gap of 6.22 eV, against a gap of 4.99 eV in r²SCAN with spin–orbit coupling.", "Within 0.3 eV of their top, the valence bands have maxima at the zone-boundary point k = (0, 0, 0.5) (one valley) and at the zone-boundary point k = (0, 1, 0.5) (one valley, 0.29 eV lower). Here k is in the reciprocal axes of the conventional cell. Valleys with a barrier of under 15 meV between them count as one.", "The highest power factor is sought among the dopings of 10¹⁷ to 10²¹ per cm³ that give the coefficient the carriers' own sign, and leave the Fermi level within 0.5 eV of the gap. At 900 K it is still rising at one of those limits."]}, "run_times": {"this_property": ["r²SCAN+SOC single point with band energies, 5 runs (11 atoms, 75 k-points): from 9 s (bands at 6 k-points) to 26 s (bands at 91 k-points) on 16 vCPUs (AMD EPYC), summing to 89 s.", "Gaussian-process model of a hybrid's correction to the bands, 3 runs: 1 to 3 s each on 4 vCPUs (AMD EPYC), summing to 6 s.", "HSE06+SOC single point with band energies, 2 runs (11 atoms, 36 k-points, light settings): 60 s (bands at 16 k-points) and 88 s (bands at 20 k-points) on 16 vCPUs (AMD EPYC).", "BoltzTraP2, band interpolation and Boltzmann transport (11 atoms, 14 bands, 175 irreducible k-points): 11 s on 4 vCPUs (AMD EPYC).", "BoltzTraP2, band interpolation and search for valleys (11 atoms, 14 bands, 175 irreducible k-points): 5 s on 4 vCPUs (AMD EPYC).", "Together these used 65 vCPU-minutes."]}}